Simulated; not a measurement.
{"formula": "Cs5O2", "space_group": "C2/c", "property": "electric field gradients and quadrupole couplings", "method": {"name": "r²SCAN+rVV10", "program": "dft", "known_error": "In our tests on 74 crystals, 83 quadrupole couplings of various elements lay typically 10% from the measured ones, and within 25% four times in five, though small ones can be far off."}, "notes": ["The gradients are for atoms at rest. Vzz is the tensor's principal value of largest size. A coupling is the size of eQVzz/h, for the isotope's tabulated quadrupole moment Q (Stone, IAEA, INDC(NDS)-0833, 2021). A site's number counts its element's sites in the structure's order."], "caution": "Some of these results are doubtful; see the notes after them.", "structure": {"cell": {"a": 24.352, "b": 7.741, "c": 7.382, "beta": 111.47}, "sites": [["Cs", "4e", 0, 0.0449, 0.25], ["Cs", "8f", 0.0651, 0.3751, 0.6646], ["Cs", "8f", 0.1632, 0.2058, 0.2245], ["O", "8f", 0.0535, 0.2658, 0.0321]], "relaxed_in": "r²SCAN+rVV10", "starting_structure": "a calculated one from the Alexandria database"}, "values": {"sites": {"Cs1": {"Vzz_1e21_V_per_m2": 16.1, "asymmetry": 0.28, "isotope": "133Cs", "quadrupole_coupling_size_MHz": 1.33, "highest_NQR_line_MHz": 0.283}, "Cs2": {"Vzz_1e21_V_per_m2": -12.3, "asymmetry": 0.99, "isotope": "133Cs", "quadrupole_coupling_size_MHz": 1.02, "highest_NQR_line_MHz": 0.196}, "Cs3": {"Vzz_1e21_V_per_m2": -18.8, "asymmetry": 0.0, "isotope": "133Cs", "quadrupole_coupling_size_MHz": 1.56, "highest_NQR_line_MHz": 0.334}, "O": {"Vzz_1e21_V_per_m2": -2.06, "asymmetry": 0.59, "Vzz_axis": "towards a neighbouring Cs", "isotope": "17O", "quadrupole_coupling_size_MHz": 1.27, "highest_NQR_line_MHz": 0.36}}}, "ground_state": {"method": "r²SCAN+rVV10", "program": "dft", "energy_above_hull_meV_per_atom": 45, "magnetic_order": "none"}, "notes_on_the_results": {"notes": ["By Löwdin's projections, O's p orbital along the axis of Vzz holds 1.64 electrons, and the two across it 1.62 each on average. These counts move charge from anions to cations, so they compare only between sites with like neighbours, and to about 0.03 electron. In our tests an imbalance of under 0.2 electron followed the gradient poorly.", "At Cs1, Cs2 and Cs3, a coarser mesh of k-points may change the gradient by up to a quarter, or by 0.04 × 10²¹ V/m² where it is small.", "Where the asymmetry is near 1, Vzz's sign and axis say little.", "The remaining notes are on the crystal's structure and ground state.", "The crystal's relaxation moved far from the starting structure."]}, "run_times": {"this_property": ["r²SCAN+rVV10 single point with electric field gradients, 2 runs (14 atoms): 33 s (135 k-points) and 47 s (336 k-points) on 16 vCPUs (Intel Xeon).", "r²SCAN+rVV10 single point (14 atoms, 135 k-points): 31 s on 16 vCPUs (Intel Xeon).", "Together these used 30 vCPU-minutes."]}}